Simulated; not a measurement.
{"title": "Bi dissolved in Re", "series": ["Bi in elemental metals, on the host's site", "Guests in Re, on the host's site"], "method": "Plane-wave PAW DFT in our DFT code, in a neutral periodic cell of the ideal crystal, of fixed size, at 0 K, with no zero-point energy or spin–orbit coupling. The learned potential PET-OMat-S 1.0 proposed starting structures, and gives none of the values. r²SCAN relaxed them with quicker settings: a 2×2×2 k-mesh, a smearing of 0.2 eV, coarser grids, larger cores for a host's late metals, and plane waves that fade out around 390 eV. r²SCAN's energies are single points at those structures, on a 6×6×5 mesh (interpolated from a coarser one) with that cutoff at 450 eV and a search for lower electronic and magnetic states, and are extrapolated from a smearing of 0.1 eV to none. PBEsol, RPBE and optB86b-vdW gave single points on the coarse mesh, with spin only where r²SCAN has moments and with those structures stretched to each one's own lattice, and take r²SCAN's correction for the mesh.", "definitions": "A solution energy is that of putting one guest atom in the crystal, and is positive where that costs energy. The guest comes from rhombohedral Bi. A removed host atom joins the host. A relaxation volume is by how much the defect would swell the crystal at a fixed shape (which the bulk modulus also assumes), from the cell's pressure. The strain energy is roughly what that swelling would take off the solution energy, and hasn't been taken off. A route's highest saddle includes the making of any vacancy, and so is its activation energy in equilibrium, along its easiest direction. Routes and sites that aren't listed aren't compared, and may be lower.", "known_errors": "These solution energies haven't been checked against measurements. In metals, solutes' activation energies by vacancies were on average 6% off the measured ones, and their differences 74%. That misses our mark for the differences. In tests, a final mesh 1.6 times as dense moved 9 solution energies by 0.03 eV on average (0.9% of their size, and 0.06 eV at most). Cells of twice the size moved 15 solution energies by 0.05 eV on average (1.4% of their size, and 0.19 eV at most). VASP in our DFT code's place moved 9 solution energies by 0.01 eV on average (0.3% of their size, and 0.03 eV at most).", "host": {"name": "Re", "structure": "hexagonal close-packed", "space_group": "P6_3/mmc (194)", "r²SCAN lattice constants, Å": [2.759, 2.759, 4.46], "r²SCAN bulk modulus, GPa": 387, "supercell": "96 sites, at least 11.04 Å from their images"}, "sites": {"on the Re site": {"solution energy, eV": {"r²SCAN": 3.16, "PBEsol": 3.03, "RPBE": 3.23, "optB86b-vdW": 3.15}, "agreement": "r²SCAN, PBEsol, RPBE and optB86b-vdW put it from 3.03 to 3.23 eV, a spread of 6% of r²SCAN's value.", "in r²SCAN": {"guest's nearest atoms' distances, Å": {"Re": [2.82, 2.82, 2.82, 2.83, 2.83, 2.83, 2.85, 2.85, 2.85, 2.85, 2.85, 2.86]}, "guest's Bader charge, e": 0.12, "guest's Bader volume, Å³": 17.0, "guest's moment, μB": 0.0, "relaxation volume, Å³": 7.4, "those distances in the perfect crystal, Å": {"Re": [2.74, 2.74, 2.74, 2.74, 2.74, 2.74, 2.76, 2.76, 2.76, 2.76, 2.76, 2.76]}, "guest's distance from the site, Å": 0.0, "largest move of a host atom, Å": 0.12, "strain energy of the fixed cell, eV": 0.05, "atoms around the guest (x y z from it, Å)": "Re 1.43 -2.43 0.00; Re 2.82 -0.02 0.00; Re -2.82 -0.03 0.00; Re -1.39 2.46 0.00; Re 1.39 2.46 0.00; Re -1.43 -2.44 0.00; Re -1.41 -0.81 -2.34; Re -1.41 -0.81 2.34; Re 0.00 1.62 -2.34; Re 0.00 1.62 2.34; Re 1.41 -0.81 2.34; Re 1.41 -0.81 -2.35"}}}, "compared": {"each route's highest saddle over the guest on its lowest site, eV": {"by vacancies": {"r²SCAN": 4.48, "PBEsol": 4.75, "RPBE": 4.26, "optB86b-vdW": 4.53}}}, "run_times": ["r²SCAN relaxation of the perfect supercell, in our DFT code (96 atoms): 49 s on 16 vCPUs (AMD EPYC).", "r²SCAN single points at the full cutoff, on the fine mesh with a search for lower electronic states, and on the coarse mesh, in our DFT code (96 atoms): 520 s on 16 vCPUs (AMD EPYC).", "single points in PBEsol, RPBE, optB86b-vdW, in our DFT code (96 atoms): 114 s on 8 vCPUs (AMD EPYC).", "relaxations of a reference crystal or molecule in each functional, in our DFT code, 4 runs (2 to 6 atoms): 7 to 60 s each on 8 vCPUs (AMD EPYC).", "a search for single sites' forms with the learned potential PET-OMat-S 1.0, which only proposes structures (96 atoms): 50 s on 4 vCPUs (Intel Xeon).", "r²SCAN relaxations of one site, in our DFT code (96 atoms): 88 s on 8 vCPUs (AMD EPYC 9755).", "r²SCAN single points at the full cutoff, on the fine mesh with a search for lower electronic states, and on the coarse mesh, in our DFT code (96 atoms): 46 s on one H100.", "single points in PBEsol, RPBE, optB86b-vdW, in our DFT code (96 atoms): 11 s on one H100."]}